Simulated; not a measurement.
{"series": "A metal's adatom takes a ligand from the terrace and desorbs (the metal and its face: Mo on Mo(110); the element that it takes: Br; the atoms of that element that it already has: 1; its other ligands, which are O atoms: 0)", "what_changes": "the atoms of that element on the cell's terrace", "about": "These values are gathered from the members' own records, and the series may have further members that aren't given here. A pair of members is compared in the methods that have both. The methods disagree on it if two put it in opposite orders, each by more than any stated margin, and it's otherwise too close to tell if one is within that margin. Signs are counted likewise. A percentage is null where the mean size is within the margin. Agreement between methods doesn't show that they're right.", "quantities": [{"quantity": "the reaction energy of the ligand's uptake, to the lowest adsorbed product found, in eV", "methods_and_checks": ["Plane-wave PAW DFT on slabs in the DFT code, with no zero-point terms. A learned potential proposed the structures, r²SCAN+rVV10 converged them, and any other method is a single point on those. This sort of step hasn't been checked against measurements. In a related check of 14 measured bonds of H, O, Cl and I atoms to metals, r²SCAN+rVV10 overbound by a mean 12% (28% in the four with a halogen), where RPBE erred by 5%. RPBE has no dispersion term, so can put a state that dispersion binds, as it does a large adsorbed molecule, far too high. The methods' agreement is therefore also counted without it."], "members": [{"member": "1", "note": "Its own record lists a doubt. It counts from a form of the surface 0.12 eV below the prepared one.", "r²SCAN+rVV10": 0.14, "rev-vdW-DF2": 0.17, "RPBE": 0.3}, {"member": "4", "note": "Its own record lists a doubt.", "r²SCAN+rVV10": 0.04, "rev-vdW-DF2": -0.05, "RPBE": -0.22}], "agreement": {"margin": 0.03, "all methods but RPBE": {"on_each_member's_sign": {"agree": 1, "disagree": 1}, "on_each_pair's_order": {"agree": 1, "disagree": 0}}, "all methods": {"on_each_member's_sign": {"agree": 1, "disagree": 1}, "on_each_pair's_order": {"agree": 1, "disagree": 0}}, "rev-vdW-DF2 against r²SCAN+rVV10": {"on_each_member's_sign": {"agree": 1, "disagree": 1}, "on_each_pair's_order": {"agree": 1, "disagree": 0}, "mean_difference": -0.03, "mean_absolute_difference_as_percent_of_the_mean_size": 66.7, "mean_absolute_difference_in_changes_between_members_as_percent_of_their_mean_size": 120.0}, "RPBE against r²SCAN+rVV10": {"on_each_member's_sign": {"agree": 1, "disagree": 1}, "on_each_pair's_order": {"agree": 1, "disagree": 0}, "mean_difference": -0.05, "mean_absolute_difference_as_percent_of_the_mean_size": 233.3, "mean_absolute_difference_in_changes_between_members_as_percent_of_their_mean_size": 420.0}}}, {"quantity": "the desorption energy of the lowest adsorbed product found, in eV", "methods_and_checks": ["Plane-wave PAW DFT on slabs in the DFT code, with no zero-point terms. A learned potential proposed the structures, r²SCAN+rVV10 converged them, and any other method is a single point on those. This sort of step hasn't been checked against measurements. In a related check of 14 measured bonds of H, O, Cl and I atoms to metals, r²SCAN+rVV10 overbound by a mean 12% (28% in the four with a halogen), where RPBE erred by 5%. RPBE has no dispersion term, so can put a state that dispersion binds, as it does a large adsorbed molecule, far too high. The methods' agreement is therefore also counted without it."], "members": [{"member": "1", "note": "Its own record lists a doubt.", "r²SCAN+rVV10": 5.92, "rev-vdW-DF2": 6.18, "RPBE": 4.42}, {"member": "4", "note": "Its own record lists a doubt.", "r²SCAN+rVV10": 5.92, "rev-vdW-DF2": 6.28, "RPBE": 4.6}], "agreement": {"margin": 0.03, "all methods but RPBE": {"on_each_member's_sign": {"agree": 2, "disagree": 0}, "on_each_pair's_order": {"agree": 0, "disagree": 0, "too_close_to_tell": 1}}, "all methods": {"on_each_member's_sign": {"agree": 2, "disagree": 0}, "on_each_pair's_order": {"agree": 0, "disagree": 0, "too_close_to_tell": 1}}, "rev-vdW-DF2 against r²SCAN+rVV10": {"on_each_member's_sign": {"agree": 2, "disagree": 0}, "on_each_pair's_order": {"agree": 0, "disagree": 0, "too_close_to_tell": 1}, "mean_difference": 0.31, "mean_absolute_difference_as_percent_of_the_mean_size": 5.2, "mean_absolute_difference_in_changes_between_members_as_percent_of_their_mean_size": null}, "RPBE against r²SCAN+rVV10": {"on_each_member's_sign": {"agree": 2, "disagree": 0}, "on_each_pair's_order": {"agree": 0, "disagree": 0, "too_close_to_tell": 1}, "mean_difference": -1.41, "mean_absolute_difference_as_percent_of_the_mean_size": 23.8, "mean_absolute_difference_in_changes_between_members_as_percent_of_their_mean_size": null}}}, {"quantity": "the reaction energy, to the product in the gas, in eV", "methods_and_checks": ["Plane-wave PAW DFT on slabs in the DFT code, with no zero-point terms. A learned potential proposed the structures, r²SCAN+rVV10 converged them, and any other method is a single point on those. This sort of step hasn't been checked against measurements. In a related check of 14 measured bonds of H, O, Cl and I atoms to metals, r²SCAN+rVV10 overbound by a mean 12% (28% in the four with a halogen), where RPBE erred by 5%. RPBE has no dispersion term, so can put a state that dispersion binds, as it does a large adsorbed molecule, far too high. The methods' agreement is therefore also counted without it."], "members": [{"member": "1", "note": "Its own record lists a doubt. It counts from a form of the surface 0.12 eV below the prepared one.", "r²SCAN+rVV10": 6.06, "rev-vdW-DF2": 6.34, "RPBE": 4.73}, {"member": "4", "note": "Its own record lists a doubt.", "r²SCAN+rVV10": 5.95, "rev-vdW-DF2": 6.23, "RPBE": 4.38}], "agreement": {"margin": 0.03, "all methods but RPBE": {"on_each_member's_sign": {"agree": 2, "disagree": 0}, "on_each_pair's_order": {"agree": 1, "disagree": 0}}, "all methods": {"on_each_member's_sign": {"agree": 2, "disagree": 0}, "on_each_pair's_order": {"agree": 1, "disagree": 0}}, "rev-vdW-DF2 against r²SCAN+rVV10": {"on_each_member's_sign": {"agree": 2, "disagree": 0}, "on_each_pair's_order": {"agree": 1, "disagree": 0}, "mean_difference": 0.28, "mean_absolute_difference_as_percent_of_the_mean_size": 4.7, "mean_absolute_difference_in_changes_between_members_as_percent_of_their_mean_size": 0.0}, "RPBE against r²SCAN+rVV10": {"on_each_member's_sign": {"agree": 2, "disagree": 0}, "on_each_pair's_order": {"agree": 1, "disagree": 0}, "mean_difference": -1.45, "mean_absolute_difference_as_percent_of_the_mean_size": 24.1, "mean_absolute_difference_in_changes_between_members_as_percent_of_their_mean_size": 218.2}}}]}